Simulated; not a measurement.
{"formula": "K2PaNpS4", "space_group": "P2/m", "property": "Mössbauer parameters", "of": {"nucleus": "237Np"}, "method": {"name": "r²SCAN+rVV10", "program": "dft", "known_error": "In our tests its isomer shifts missed 6 measured ones by 6 mm/s on average, of a range of 92."}, "notes": ["The parameters are for atoms at rest. They are calculated with harder PAW data than usual. Velocities are for the γ ray of 59.54 keV. The coupling is eQVzz, for the ground level's tabulated quadrupole moment Q of +3886 mb (Stone, IAEA, INDC(NDS)-0833, 2021).", "The isomer shift is against NpAl₂, from the density at the nucleus by a straight line that is fitted to the measured shifts of 6 sites. So few sites, of which only one is in a metal, make the known error itself unsure. The one of Np(VI) was missed by 16 mm/s when it was left out of the fit. We haven't compared this nucleus's calculated couplings with measured ones.", "Spin–orbit coupling is left out, which can move the gradients at and beside Pa and Np. In our tests it moved some heavy elements' by next to nothing, and Bi's in Bi₂Se₃ by over half.", "The gradients are those of the magnetic state, whose order, uneven filling of the orbitals or slight distortion can give a site a gradient or an asymmetry that the structure's symmetry forbids.", "The remaining notes are on the crystal's structure and ground state.", "Few compounds of Pa have been made, so a missing competing phase is likelier than usual.", "A partly filled 5f shell has several states in r²SCAN, and a calculation can end in one that is up to 0.1 eV per atom above the lowest, with another gap and another ranking of the magnetic orders.", "The ground state's moments on protactinium and neptunium are the spins alone, without the orbital moments that spin–orbit coupling brings. The real moments on protactinium and neptunium, and their order, may be quite different, or they may vanish.", "r²SCAN puts the filled 5f levels of protactinium and neptunium too high and the empty ones too low, which can close a gap.", "r²SCAN+rVV10 can give a metal moments that are too large, or that the real one lacks, and can choose the wrong order."], "caution": "The crystal's structure or ground state is in some doubt; see the notes after the results.", "values": {"sites": {"Np": {"isomer_shift_mm_per_s": 23, "quadrupole_coupling_mm_per_s": null}}}, "structure": {"cell": {"a": 7.064, "b": 4.052, "c": 7.711, "beta": 107.48}, "sites": [["K", "1a", 0, 0, 0], ["K", "1e", 0.5, 0.5, 0], ["Pa", "1f", 0, 0.5, 0.5], ["Np", "1g", 0.5, 0, 0.5], ["S", "2m", 0.2328, 0, 0.71], ["S", "2n", 0.2556, 0.5, 0.2881]], "relaxed_in": "r²SCAN+rVV10", "starting_structure": "a calculated one from the Alexandria database"}, "ground_state": {"method": "r²SCAN+rVV10", "program": "dft", "energy_above_hull_meV_per_atom": 33, "magnetic_order": "antiferromagnetic", "kind_of_order_is_decided_in_this_method": false}, "notes_on_the_results": {"notes": ["At Np the calculation gives a quadrupole coupling eQVzz of +18.85 mm/s, from Vzz = +9.63 at 48° to its shortest bond (to S) and η = 0.58, with Vzz in 10²¹ V/m².", "No quadrupole coupling is given as a value, since the f shell may be partly filled, and this calculation can't be relied on for which of its orbitals are filled.", "No hyperfine field is given, since at Np it usually comes mostly from the 5f electrons' orbital moment, which needs spin–orbit coupling.", "The remaining notes are on the crystal's structure and ground state.", "The magnetic order is undecided, since the lowest states are too close to rank with confidence.", "Spin–orbit coupling takes the ground state's density of states at the Fermi level from 0.22 to 0.37 per eV per atom."]}, "run_times": {"this_property": ["r²SCAN+rVV10 single point with electric field gradients, 2 runs (32 atoms, spin-polarised, 800 eV cutoff): 27 min (140 k-points) and 47 min (60 k-points) on 32 vCPUs (Intel Xeon)."]}}